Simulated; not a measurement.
{"formula": "Hf2ZnGe2", "space_group": "C2/m", "property": "Bader charges", "method": {"name": "r²SCAN, with Bader's analysis of the density", "program": "our DFT code", "known_error": "In our tests on over 100 crystals, our DFT code's and VASP's mean charges of an element differed by 0.01 e in the median, and by about 0.3 e at most, in perchlorates, where our DFT code's match a calculation with all the electrons."}, "notes": ["Sites are numbered by element in the order of the structure's list, and are given only where an element's atoms differ by 0.05 e or more.", "A Bader charge is not an oxidation state: in a salt it's usually smaller, and in an alloy it also counts how the atoms share the space.", "Our own script averages the atoms' charges, and gives any maximum of the density on a bond between two like atoms of a non-metal or metalloid to those atoms.", "Electrons between the atoms, as in an electride, count as an atom's unless the density has a maximum there.", "The values leave out spin–orbit coupling."], "values": {"mean_charges_e": {"Hf": 1.38, "Zn": -0.35, "Ge": -1.2}, "charges_of_unlike_sites_e": {"Ge1": -1.0, "Ge2": -1.41}, "mean_basin_volumes_Å3": {"Hf": 15.4, "Zn": 14.7, "Ge": 20.4}}, "structure": {"cell": {"a": 10.269, "b": 3.87, "c": 9.663, "beta": 115.87}, "sites": [["Hf", "4i", 0.0159, 0, 0.1781], ["Hf", "4i", 0.1913, 0, 0.608], ["Zn", "4i", 0.3001, 0, 0.1738], ["Ge", "4i", 0.3583, 0, 0.9388], ["Ge", "4i", 0.4569, 0, 0.6058]], "relaxed_in": "r²SCAN", "starting_structure": "a calculated one from the Alexandria database"}, "ground_state": {"method": "r²SCAN", "program": "our DFT code", "energy_above_hull_meV_per_atom": 48, "magnetic_order": "none"}, "run_times": {"this_property": ["Our DFT code, r²SCAN single point with Bader charges (10 atoms, 540 k-points): 19 s on 16 vCPUs (AMD EPYC)."]}}